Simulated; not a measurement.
{"formula": "Ca2AgAu6", "space_group": "P-3m1", "property": "optical response and colour of a metal", "method": {"name": "r²SCAN", "program": "dft", "known_error": "In our tests on 21 metals, its reflectance near 633 nm missed the measured one by 4 percentage points in the median, but by 19 to 28 in copper, TiN and AuAl₂, and in an earlier test by 38 in VN."}, "notes": ["The spectrum is that of independent particles, without local fields or spin–orbit coupling. The free electrons' damping isn't calculated, but taken as 0.1 eV. The transitions between bands are smeared by 0.1 eV, and their lifetimes, which would smooth peaks and dips, are left out.", "A reflectance is a flat surface's at normal incidence, and the colour is that of its mirror reflection in daylight. They and ε are means over polarisations. The film is free-standing and has that mean ε, and the sunlight is AM1.5G. The sphere is far smaller than the wavelength, and a value for a range is a mean over photon energy.", "r²SCAN puts the filled d bands of Au too high, so any transitions from them begin too low, in a true metal by some tenths of an eV.", "The lowest plasmon is taken as the first energy at which ε₁ rises through zero with an ε₂ under 2, or under 5 if that zero is sharp."], "structure": {"cell": {"a": 5.781, "c": 6.466}, "sites": [["Ca", "2d", "1/3", "2/3", 0.1405], ["Ag", "1a", 0, 0, 0], ["Au", "6i", 0.1739, 0.8261, 0.6763]], "relaxed_in": "r²SCAN", "starting_structure": "a calculated one from the Alexandria database"}, "values": {"unscreened_plasma_energy_of_free_electrons_eV": 5.04, "least_unscreened_plasma_energy_over_polarisations_eV": 4.35, "polarisation_of_plasmon_and_onset": "across c", "lowest_plasmon_eV": null, "interband_onset_eV": null, "reflectance_percent": {"450 nm": 51, "550 nm": 66, "633 nm": 72, "650 nm": 73}, "permittivity_at_633_nm": {"ε1": -12, "ε2": 11}, "interband_ε2": {"0.5 eV": 90, "0.75 eV": 55, "1 eV": 30, "1.25 eV": 21, "1.5 eV": 23, "2 eV": 10, "3 eV": 6.8, "5 eV": 5.3}, "plasmonic_quality_−ε1/ε2_at_633_nm": 1.2, "colour_CIELAB": {"L*": 84, "a*": 2, "b*": 13, "C*": 13}, "sunlight_absorbed_by_an_opaque_piece_percent": 31, "daylight_through_a_10_nm_film_percent": 40, "width_of_hyperbolic_range_eV": 0.0, "absorption_of_a_small_sphere_in_water_um2_per_um3": {"400 to 700 nm": 29, "700 to 1350 nm": 4.0}, "mean_interband_ε2_from_800_to_2500_nm": 39}, "ground_state": {"method": "r²SCAN", "program": "dft", "energy_above_hull_meV_per_atom": 58, "magnetic_order": "none"}, "notes_on_the_results": {"notes": ["The free electrons' plasma energy is 5.04 eV (5.4 across c and 4.4 along c). The plasmon is given for light polarised across c, where the crystal conducts best. That polarisation's ε₁ first rises through zero at 7.32 eV, but with an ε₂ of 2.4 that is too damped to count as a plasmon. With such a loss a zero counts only if its width is under a fifth of its energy, and this one's width is 4.76 eV. That polarisation has no plasmon up to 23 eV.", "For light polarised across c, the ε₂ of the transitions between bands is already over 1 at 0.3 eV, the lowest energy that is looked at, so no onset is given.", "The absorption of a small sphere of it in water has no strong, clear peak between 0.5 and 5 eV, but rises to 75 μm² per μm³ by 5 eV. The sphere's plasmon needs ε₁ near −3.5 and a small ε₂.", "From 3.57 eV to 4.79 eV, ε₁ is negative for one polarisation and positive for another, and that is the widest of several such stretches. But to count as hyperbolic it has to be larger in size than ε₂ in both, and no such range is 0.05 eV wide. Within that stretch it comes nearest at 3.92 eV, where ε is −1.3 + 5.1i across c and 1.2 + 6.0i along c."]}, "run_times": {"this_property": ["r²SCAN single point with independent-particle optics (9 atoms, 448 k-points, 141 bands, k·p interpolation between the k-points): 1.7 min on 4 vCPUs (AMD EPYC)."]}}